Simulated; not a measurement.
{"formula": "BaAl2GeS6", "space_group": "P1", "property": "Seebeck coefficient against doping and temperature", "of": {"carriers": "holes"}, "method": {"name": "Boltzmann equation at a constant relaxation time, on r²SCAN's bands with spin–orbit coupling", "program": "The DFT code and BoltzTraP2 26.3.1", "known_error": "In our only tests with gaps over 1 eV in r²SCAN, on three oxides and TiCoSb, whose gaps reach 2.2 eV, it fell short of all 14 measured coefficients, typically by a third."}, "notes": ["BoltzTraP2 interpolated the bands from 412 k-points that symmetry leaves distinct, and misses further points near the edges by about 1 meV.", "Each mass is that of one parabolic band with as many holes and the same conductivity or Seebeck coefficient.", "The values without an axis are for grains of all orientations side by side. In so low a symmetry the axes are the conductivity's principal ones, which are found anew at each doping and temperature.", "While one sign of carrier conducts, the coefficient depends on how the relaxation time changes with energy, and not on its length. The second set of values has scattering in proportion to the density of states, which in doped crystals missed measurements by more, nearly always falling short, and sometimes had the wrong sign.", "Doping only moves the Fermi level in the static crystal's bands, which is crude at 10²¹ per cm³. Phonon drag and polarons are left out, and whether the crystal can be so doped or so heated isn't calculated.", "The remaining notes are on the crystal's structure and ground state.", "The gap in r²SCAN is typically 20 to 30% too narrow, by our tests."], "caution": "Some of these results are doubtful; see the notes after them.", "values": {"net_doping_per_cm3": [1e+18, 1e+19, 1e+20, 1e+21], "seebeck_coefficient_microvolt_per_K": {"300 K": [656, 459, 270, 114], "600 K": [750, 552, 355, 164], "900 K": [787, 589, 391, 194]}, "seebeck_coefficient_with_scattering_by_density_of_states_microvolt_per_K": {"300 K": [551, 354, 170, 52], "600 K": [675, 477, 282, 111], "900 K": [735, 537, 340, 153]}, "seebeck_coefficient_by_axis_microvolt_per_K": {"best conducting": {"300 K": [662, 464, 275, 117], "600 K": [751, 553, 355, 163], "900 K": [782, 583, 385, 186]}, "second": {"300 K": [643, 446, 256, 102], "600 K": [743, 545, 349, 173], "900 K": [804, 605, 408, 215]}, "third": {"300 K": [655, 458, 270, 118], "600 K": [756, 557, 360, 160], "900 K": [786, 588, 390, 195]}}, "conductivity_over_relaxation_time_1e18_per_ohm_m_s": {"300 K": [0.013, 0.13, 1.3, 10], "600 K": [0.009, 0.09, 0.88, 7.7], "900 K": [0.0067, 0.067, 0.66, 6.0]}, "conductivity_over_relaxation_time_by_axis_1e18_per_ohm_m_s": {"best conducting": {"300 K": [0.023, 0.23, 2.2, 18], "600 K": [0.016, 0.16, 1.6, 14], "900 K": [0.012, 0.12, 1.2, 10]}, "second": {"300 K": [0.0096, 0.096, 0.9, 6.6], "600 K": [0.0058, 0.058, 0.57, 5.0], "900 K": [0.0045, 0.045, 0.44, 4.1]}, "third": {"300 K": [0.0074, 0.073, 0.7, 5.3], "600 K": [0.0052, 0.052, 0.51, 4.3], "900 K": [0.0039, 0.039, 0.38, 3.4]}}, "fermi_level_below_the_valence_band_top_eV": {"300 K": [-0.13, -0.07, 0.0, 0.08], "600 K": [-0.33, -0.21, -0.09, 0.05], "900 K": [-0.55, -0.37, -0.19, 0.0]}, "conductivity_mass_in_electron_masses": {"300 K": [2.1, 2.1, 2.2, 2.8], "600 K": [3.1, 3.1, 3.2, 3.7], "900 K": [4.2, 4.2, 4.2, 4.7]}, "seebeck_mass_in_electron_masses": {"300 K": [3.5, 3.5, 3.7, 4.2], "600 K": [3.7, 3.7, 3.7, 3.5], "900 K": [3.2, 3.2, 3.2, 3.0]}, "highest_power_factor_over_relaxation_time_1e10_W_per_m_K2_s": {"300 K": 14, "600 K": 21, "900 K": 23}, "doping_at_that_power_factor_per_cm3": {"300 K": 6e+20, "600 K": 8e+20, "900 K": 1e+21}, "seebeck_coefficient_at_that_power_factor_microvolt_per_K": {"300 K": 145, "600 K": 183, "900 K": 194}, "gap_of_these_bands_eV": 3.21}, "structure": {"cell": {"a": 6.237, "b": 6.273, "c": 6.379, "alpha": 99.54, "beta": 102.23, "gamma": 99.3}, "sites": [["Ba", "1a", 0, 0, 0], ["Al", "1a", 0.2039, 0.4771, 0.5888], ["Al", "1a", 0.4669, 0.6142, 0.1742], ["Ge", "1a", 0.6193, 0.1909, 0.4481], ["S", "1a", 0.1377, 0.5661, 0.2599], ["S", "1a", 0.2957, 0.1409, 0.5404], ["S", "1a", 0.4289, 0.7396, 0.8628], ["S", "1a", 0.5686, 0.2819, 0.1229], ["S", "1a", 0.7464, 0.8777, 0.4145], ["S", "1a", 0.8879, 0.4154, 0.7156]], "relaxed_in": "r²SCAN", "starting_structure": "a guess, made by putting other elements into another crystal's structure, and relaxing or resizing it with learned potentials"}, "ground_state": {"method": "r²SCAN", "program": "dft", "energy_above_hull_meV_per_atom": 6, "magnetic_order": "none"}, "notes_on_the_results": {"notes": ["The bands have a gap of 3.21 eV, against a gap of 3.21 eV without spin–orbit coupling.", "Within 0.3 eV of their top, the valence bands have maxima at a point near k = (0.28, 0.28, 0.23) (2 valleys), at the zone-boundary point k = (0.5, 0, 0) (one valley, 0.20 eV lower), at a point near k = (0.17, 0.07, 0.4) (2 valleys, 0.28 eV lower), at a point near k = (0.37, 0.32, −0.6) (2 valleys, in one spin–orbit branch, 0.30 eV lower) and further off at other points. Here k is in the reciprocal axes of the conventional cell. Valleys with a barrier of under 15 meV between them count as one. Where the coupling parts the spins, a valley that is named for a point may lie beside it.", "The highest power factor is sought among the dopings of 10¹⁷ to 10²¹ per cm³ that give the coefficient the carriers' own sign, and leave the Fermi level within 0.5 eV of the gap. At 900 K it is still rising at one of those limits."]}, "run_times": {"this_property": ["r²SCAN+SOC single point with band energies, 3 runs (10 atoms, 48 k-points): from 19 s (bands at 57 k-points) to 98 s (bands at 304 k-points) on 16 vCPUs, summing to 3.0 min.", "BoltzTraP2, band interpolation and Boltzmann transport (10 atoms, 20 bands, 412 irreducible k-points): 12 s on 4 vCPUs (AMD EPYC).", "BoltzTraP2, band interpolation and search for valleys (10 atoms, 20 bands, 412 irreducible k-points): 6 s on 4 vCPUs (AMD EPYC).", "Together these used 48 vCPU-minutes."]}}